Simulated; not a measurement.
{"fragment": "SiH2CH3", "formula": "SiCH5", "covered_by": "Me-amd*, 3 in the cell, or 1.9 a nm²", "abbreviations": {"Me-amd": "N,N'-dimethylacetamidinate, C4H9N2"}, "face": "NiSi(111)", "about": "Part of a network of reactions for the thermal atomic layer deposition of NiSi on itself. The slab was cut from the crystal at rev-vdW-DF2's lattice (a = 5.156, b = 3.364, c = 5.600 Å), and is 8.2 Å thick, with its lowest 57% of atoms held and Ni and Si outermost. In rev-vdW-DF2 it had the lowest surface energy, by only 1 to 3%, of 39 endings of 9 low-index faces that aren't polar, each in its smallest cell, at chemical potentials midway between those of the film's equilibria with its two neighbouring solids. In rev-vdW-DF2's tests of this slab with Cl, CO and an adatom, a finer k-mesh than the energies' moved an energy of adsorption by up to 0.01 eV (0.8%), a wider cell (where the site was the same) by 0.009 eV (0.7%), and more held layers by 0.03 eV (2.3%), where the percentages are of those energies' mean size.", "method": "Plane-wave PAW DFT in our DFT code. rev-vdW-DF2 made the structures and vibrations, from starts that learned potentials proposed, and r²SCAN+rVV10, optB88-vdW and RPBE are single points on those structures. optB88-vdW is close kin to rev-vdW-DF2, so their agreement shows little. RPBE has no dispersion, so it binds large fragments too weakly, to the slab and to each other. A star marks what is adsorbed. Energies are electronic, with no zero-point energy unless they say so. PET-MAD ran with D3 dispersion. The slab is Ni56Si64, with its lowest 68 atoms held, in a cell of 1.54 nm² by 25 Å, with a dipole correction. Its k-mesh is 2×2 shifted for structures and 3×3 shifted for energies, which are extrapolated from a Gaussian smearing of 0.2 eV. Each energy had a search for lower electronic states. rev-vdW-DF2's also tested for a magnet, and the other methods have spin only where it found one. In a bond or a structure the slab's atoms are marked (s) and the layer's (l), and z is from the slab's highest atom under the layer alone. Atoms count as bonded within 1.22 times the sum of their covalent radii plus 0.1 Å, and hollows of different stacking aren't told apart. Wavenumbers are with the slab held still, so by the reduced mass the stretch of a bond to one of its atoms is too low, by up to about half where that atom is much the lighter. The layer is held still too, so the stretch of a heavy atom's bond to one of its light atoms can be several times too low. The layer's copies are spectators, and whatever the equation names is added to them. Every structure has that same count, which stay whole on the slab but are arranged anew, and its energy is taken against the layer alone, as its own search arranged it, which needn't be the lowest way. What is added can squeeze the spectators into the rest of a small cell, which can cost more than on a wide face at this coverage. Only a metal atom that is added, bare or in a complex, may bond to spectators, and not if one of its ligands is their like. Any other bond to one counts as another species, and so as another step. Whether such a layer would form, or last at a process's temperature, isn't tested here.", "the_layer_alone_in_rev-vdW-DF2": {"copies_by_their_bonds": {"C to 1 Si; N to 1 Si (×2)": 2, "N to 1 Si (×2)": 1}}, "known_errors": ["Against 9 binding energies of H, O and small molecules on Ru, Rh and Ir, derived from measurements, the mean absolute error was 0.33 eV (29% of the mean size) in rev-vdW-DF2, 0.49 (43%) in r²SCAN+rVV10, 0.33 (29%) in optB88-vdW and 0.29 (25%) in RPBE. In rev-vdW-DF2, all of them were too strong. RPBE's error is mostly that of NH₃ and two alkanes, which it binds too weakly or not at all. In rev-vdW-DF2, 7 differences between them of over 0.2 eV (0.61 on average) were 25% off, and 100% had the right sign. So rev-vdW-DF2 missed our pass mark (0.2 eV and 25%, with differences under 50% off and 85% right in sign). Trends between faces are barely tested. No measured case had a halogen, a precursor or a large ligand, or was on Mo or a compound.", "That check is of clean faces. Among spectators only two values were checked, water's binding among O on Ru and CO's barrier to burning among O on Rh (with 0.44 of a layer, against the measured 0.5), and the mean absolute error was 0.18 eV (20% of the mean size) in rev-vdW-DF2, 0.33 (37%) in r²SCAN+rVV10, 0.18 (21%) in optB88-vdW and 0.27 (30%) in RPBE. These are too few for a pass.", "A lower arrangement may exist. A fragment that is no step's reactant has seldom had such a start.", "Of 161 random states and tops on covered faces, a search twice as long from another seed found one lower by over 0.1 eV for 29 (18%), by 1.12 eV at most, and only a higher one for 25. It found one for 1 of the 2 that had none.", "In 14 random cases with no spin in the narrower cells, VASP's r²SCAN+rVV10 gave the saddles' heights over their two ends within 0.008 eV of this program's on average (1.0% of their mean size), and 0.04 eV at worst."], "search": "The learned potential PET-MAD relaxed 120 starts, and then 64 changes to the lowest. Some were set aside, as it broke up (1 start). Another learned potential relaxed the lowest again. DFT relaxed 4 of the proposed structures.", "reaction": "CH4(g) + SiH4(g) → SiH2CH3* + 1.5 H2(g)", "its_energy_eV": {"covered": {"rev-vdW-DF2": -0.56, "r²SCAN+rVV10": -0.49, "optB88-vdW": -0.62, "RPBE": -0.26, "range": "0.36 eV, 75% of their mean size (0.13 eV without RPBE)", "signs": "agree"}, "clean": {"rev-vdW-DF2": -0.72, "r²SCAN+rVV10": -0.8, "optB88-vdW": -0.75, "RPBE": -0.15}}, "rise_from_the_clean_face_eV": {"rev-vdW-DF2": 0.17, "r²SCAN+rVV10": 0.31, "optB88-vdW": 0.14, "RPBE": -0.1, "range": "0.41 eV, 228% of their mean size (0.17 eV without RPBE)", "signs": "differ, but only by RPBE's"}, "in_rev-vdW-DF2": {"bonded": "Si to 1 Si", "bonded_on_the_clean_face": "Si to 1 Si", "bonds_to_the_slab_Å": {"Si5–Si(s)": [2.36]}, "own_bonds_Å": {"C1–H2": 1.1, "C1–H3": 1.1, "C1–H4": 1.1, "C1–Si5": 1.9, "Si5–H6": 1.5, "Si5–H7": 1.51}, "bader_charge_e": -0.08, "bader_charges_e": {"C1": -0.7, "H2": 0.0, "H3": -0.01, "H4": 0.03, "Si5": 1.94, "H6": -0.67, "H7": -0.67}, "work_function_eV": {"the_layer_alone": 3.22, "with_it": 2.86}, "wavenumbers_cm-1": "66 82 130 159 191 281 417 587 644 667 832 852 905 1220 1394 1407 2068 2087 2915 2990 3002", "to_the_nearest_spectators_Å": ["H4–N(l) 2.65", "Si5–H(l) 3.13", "H2–H(l) 3.38"], "structure_Å": "C1 0.00 0.00 2.81; H2 1.03 0.18 2.46; H3 -0.03 0.12 3.91; H4 -0.64 0.78 2.36; Si5 -0.60 -1.72 2.30; H6 -2.03 -1.88 2.75; H7 0.19 -2.75 3.08; Si(s) -0.32 -2.19 0.01; N(l) -2.81 2.23 1.89; H(l) 2.48 -1.61 2.85; H(l) 2.33 3.29 2.20"}, "notes": ["Some of the clean face's values are from a cell of another width."], "run_times": ["a search for a fragment's layers with the learned potential PET-MAD (240 atoms): 5,788 s on 16 vCPUs (AMD EPYC).", "anneals by molecular dynamics, and relaxations with a learned potential, and not DFT (165 atoms): 123 s on one shared H100.", "relaxations with a learned potential, and not DFT, 2 runs (165 to 172 atoms): 2 s each on one shared H100.", "rev-vdW-DF2 relaxation of a slab in our DFT code, 9 runs (165 to 172 atoms): 231 to 1,190 s each on 16 vCPUs (AMD EPYC, Intel Xeon).", "rev-vdW-DF2 single point on a slab in our DFT code, with a search for lower electronic states, 4 runs (165 to 172 atoms): 68 to 1,960 s each on 16 vCPUs (AMD EPYC, Intel Xeon).", "a search for a fragment's poses with the learned potential PET-MAD (127 atoms): 228 s on 16 vCPUs (AMD EPYC).", "a search for a fragment's poses among spectators with the learned potential PET-MAD (172 atoms): 1,228 s on 16 vCPUs (Intel Xeon).", "r²SCAN+rVV10 single point on a slab in our DFT code, with a search for lower electronic states, 2 runs (165 to 172 atoms): 362 to 412 s each on 16 vCPUs (Intel Xeon).", "optB88-vdW single point on a slab in our DFT code, with a search for lower electronic states, 2 runs (165 to 172 atoms): 95 to 99 s each on 16 vCPUs (AMD EPYC).", "RPBE single point on a slab in our DFT code, with a search for lower electronic states, 2 runs (165 to 172 atoms): 69 to 76 s each on 16 vCPUs (AMD EPYC).", "rev-vdW-DF2 force constants of an adsorbate by finite differences in our DFT code, 2 runs (172 atoms): 1,272 to 1,362 s each on 16 vCPUs (Intel Xeon)."]}